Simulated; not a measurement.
{"formula": "YGa6", "space_group": "P4/nbm", "property": "Seebeck coefficient against doping and temperature", "of": {"carriers": "electrons"}, "method": {"name": "Boltzmann equation at a constant relaxation time, on HSE06's bands with spin–orbit coupling, as our own script fitted them to its levels and r²SCAN's", "program": "The DFT code and BoltzTraP2 26.3.1", "known_error": "In our tests on five undoped semimetals at 300 K, it had the wrong sign in two, and missed the measured coefficients by 8 to 79 μV/K, while it gave another, Fe₂VAl, a false gap of about 1 eV. In later tests with the DFT code on ScAs and WSi₂, whose bands overlap by over 1 eV, it had the right signs, and missed their small coefficients by up to 7 μV/K. Our only test on a doped crystal whose bands overlap by over 0.1 eV in r²SCAN was Cu₃SbSe₄, which is really a semiconductor, and there it missed measured coefficients by up to 370 μV/K."}, "notes": ["Each mass is that of one parabolic band with as many electrons and the same conductivity or Seebeck coefficient. Those are of the electrons alone, and count the undoped crystal's own among them.", "The values without an axis are for grains of all orientations side by side.", "While one sign of carrier conducts, the coefficient depends on how the relaxation time changes with energy, and not on its length. The second set of values has scattering in proportion to the density of states, which in doped crystals missed measurements by more, nearly always falling short, and sometimes had the wrong sign. Among undoped semimetals it had the measured sign in CoSi, NbP, NbAs, TaAs and ScAs, but on r²SCAN's bands not in Fe₂VAl.", "Doping only moves the Fermi level in the static crystal's bands, which is crude at 10²¹ per cm³. Phonon drag and polarons are left out, and whether the crystal can be so doped or so heated isn't calculated."], "caution": "Some of these results are doubtful; see the notes after them.", "values": {"seebeck_coefficient_microvolt_per_K": null}, "structure": {"origin_choice": 2, "cell": {"a": 5.933, "c": 7.505}, "sites": [["Y", "2c", 0.75, 0.25, 0], ["Ga", "4g", 0.25, 0.25, 0.1616], ["Ga", "8m", 0.064, 0.936, 0.3499]], "relaxed_in": "r²SCAN", "starting_structure": "a measured one from the Crystallography Open Database"}, "ground_state": {"method": "r²SCAN", "program": "dft", "energy_above_hull_meV_per_atom": 0, "magnetic_order": "none"}, "notes_on_the_results": {"notes": ["The interpolation misses further points by about 23 meV, which is more than our check allows. So the figures are only a guide, and aren't counted as this crystal's values.", "The bands are r²SCAN's, corrected by a fit to HSE06's own levels at 48 k-points. Near the edges the fit misses a point that is left out of it by about 19 meV, on average.", "The bands have an overlap of 1.38 eV, against an overlap of 1.27 eV in r²SCAN with spin–orbit coupling. A narrow gap or an overlap can change much with the method, and these results with it. HSE06 was made self-consistent on a thin k-mesh, which can widen a narrow gap by about 0.05 eV.", "Within 0.3 eV of their bottom, the conduction bands have minima at a point near k = (0.5, 0.15, 0.5) (4 valleys). Here k is in the reciprocal axes of the conventional cell. Valleys with a barrier of under 15 meV between them count as one.", "BoltzTraP2 interpolated the bands from 628 k-points that symmetry leaves distinct, and misses further points in and around the overlap by about 23 meV.", "If the real crystal has a gap, even HSE06 may leave it too narrow or closed, since the structure was relaxed without one, which can move the bonds that set it.", "The undoped crystal's own electrons and holes change the coefficient by 10 μV/K or more up to 10²¹ per cm³ at 300 K, up to 10²¹ at 600 K and up to 10²¹ at 900 K, and the second set's often at heavier doping and lower temperature too. Those values, of which some even have their sign reversed, hang on the overlap, and on giving electrons and holes the same relaxation time.", "The undoped values hang on the overlap, and the coefficient above all on the assumption that electrons and holes have the same relaxation time. At 300 K the two sets disagree even in its sign, so the bands alone don't settle it.", "The highest power factor is sought among the dopings of 10¹⁷ to 10²¹ per cm³ that give the coefficient the carriers' own sign, and leave the Fermi level within 0.5 eV of the overlap. At 600 K it is still rising at one of those limits. At 300, 600 and 900 K its coefficient is under 100 μV/K in size, so the carriers' own conduction of heat would leave a poor thermoelectric."]}, "run_times": {"this_property": ["r²SCAN+SOC single point with band energies, 15 runs (14 atoms, 192 k-points): from 15 s (bands at 6 k-points) to 43 s (bands at 69 k-points) on 16 vCPUs (AMD EPYC), summing to 8.0 min.", "Gaussian-process model of a hybrid's correction to the bands, 4 runs: 1 s each on 4 vCPUs (Intel Xeon), summing to 4 s.", "HSE06+SOC single point with band energies, 7 runs (14 atoms, 3×3×3 k-mesh, bands at 6 k-points, light settings): 3.3 to 4.7 min each on 32 vCPUs (AMD EPYC), summing to 28 min.", "BoltzTraP2, band interpolation and Boltzmann transport (14 atoms, 16 bands, 628 irreducible k-points): 11 s on 4 vCPUs (Intel Xeon).", "BoltzTraP2, band interpolation and search for valleys (14 atoms, 16 bands, 628 irreducible k-points): 8 s on 4 vCPUs (Intel Xeon).", "Together these used 17 vCPU-hours."]}}